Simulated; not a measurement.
{"formula": "La3Ag3Sb4", "space_group": "I-43d", "property": "band gap under pressure", "method": {"name": "r²SCAN+rVV10, from cells of slightly less and more volume with the shape and atoms relaxed, at 0 K", "program": "dft", "known_error": "In our tests of r²SCAN on nine mostly stiff crystals without moments, the gap's dE/d ln V was on average 1.0 eV from the measured one and its dE/dP 7 meV per GPa, though a soft crystal's error per GPa can be many times that."}, "notes": ["The slopes leave out spin–orbit coupling, which can change them.", "The remaining notes are on the crystal's structure and ground state.", "Without spin–orbit coupling, a narrow gap in r²SCAN+rVV10 of a compound of Sb, Te, Hg or Tl can be too wide as well as too narrow.", "With spin–orbit coupling a gap in r²SCAN+rVV10 is usually too narrow, so it needn't be nearer the real one than the gap without."], "caution": "Some of these results are doubtful; see the notes after them.", "values": {"gap_slope_with_pressure_meV_per_GPa": -4.2, "gap_slope_with_log_volume_eV": 0.3, "least_direct_gap_slope_with_log_volume_eV": -1.05, "hydrostatic_bulk_modulus_GPa": 71.8}, "structure": {"cell": {"a": 10.175}, "sites": [["La", "12a", 0.375, 0, 0.25], ["Ag", "12b", 0.875, 0, 0.25], ["Sb", "16c", 0.0824, 0.0824, 0.0824]], "relaxed_in": "r²SCAN+rVV10", "starting_structure": "a calculated one from the Alexandria database"}, "ground_state": {"method": "r²SCAN+rVV10", "program": "dft", "energy_above_hull_meV_per_atom": 44, "band_gap_eV": 0.67, "band_gap_with_spin_orbit_eV": 0.56, "magnetic_order": "none"}, "notes_on_the_results": {"notes": ["With 2% less and more volume (steps of 0.02 in ln V), and the shape and atoms relaxed, the pressure changes by +1.50 and −1.37 GPa, which is a bulk modulus of 71.8 GPa.", "The r²SCAN+rVV10 gap changes by −7 meV when squeezed and by +5 meV when stretched, so dE/d ln V is 0.30 eV and dE/dP is −4.2 meV per GPa.", "The least direct gap changes by +22 meV when squeezed and by −20 meV when stretched, so its dE/d ln V is −1.05 eV and its dE/dP is 14.6 meV per GPa.", "A slope of under 1 eV in the volume is within the method's error, so even its sign is unsure.", "The remaining notes are on the crystal's structure and ground state.", "The ground state's band edges weren't searched for again with spin–orbit coupling, so its gap with that may be too wide."]}, "run_times": {"this_property": ["r²SCAN+rVV10 relaxation in a fixed cell, 3 runs (20 atoms, 5×5×5 k-mesh): from 17 s (1 step) to 24 s (2 steps) on 16 vCPUs (AMD EPYC), summing to 63 s.", "r²SCAN+rVV10 single point with band energies, 5 runs (20 atoms, 4×4×4 k-mesh, bands at 9 k-points): 10 to 13 s each on 16 vCPUs (AMD EPYC), summing to 58 s.", "Together these used 32 vCPU-minutes."]}}